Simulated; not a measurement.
{"material": "amorphous Tb₂O₃ on GaN", "family": "amorphous insulators on GaN and silicon carbide", "design": {"channel": "GaN", "host": "Tb", "guest": null, "share": 0.5, "nitrogen": 0}, "what": "one periodic stack of partly crystallised Tb₂O₃ and GaN(0001), with two interfaces", "formula": "Ga120Tb40H18N120O69", "method": "Quenched from the melt with the learned potential PET-MAD, and partly relaxed in r²SCAN (our DFT code) with the channel's inner planes held. The barriers use this stack's line-up, HSE06 edges for the channel, and dielectric-dependent PBE0 edges for the vibrating glass. The channel is two mirrored halves, whose backs are capped with hydrogen and face each other across a gap.", "check_against_measurements": {"summary": "Barriers for holes were compared with 18 photoemission values from three groups, mostly of simple oxides on GaN. A change of insulator within one group's values was 0.63 eV off, against 1.03 eV for predicting no change, but among the metal oxides alone it was hardly better than predicting no change. Barriers for electrons failed the same check (1.6 eV off, no better than no change), and oxynitrides, the interface's own dipole and the other properties are unchecked.", "properties": {"barrier for holes": {"bar": "missed, with an error in a change of 0.63 eV, where 0.5 was allowed and predicting no change gives 1.03", "least_change_taken_as_resolved": "0.65 eV"}}, "failed": {"barrier for electrons": "an error in a change of 1.63 eV, against a bar of 0.50 and 1.60 for predicting no change"}}, "known_limit": "Against 12 measured cases on GaN and SiC, ten of this method's conduction edges were within about 0.8 eV, as often high as low. MgO's was about 3 eV too low, and that of an oxide of Al and Ti 1.5 eV too high. So a change in the barrier for electrons between insulators was no better than predicting none. Where our DFT code holds a lanthanide's 4f shell in the core, it uses pslibrary's PAW files with an added f projector. That projector was set by agreement with VASP, so a repeat in VASP isn't wholly independent.", "caveats": ["The learned potential treated Tb as Y. DFT has Tb with its 4f shell in the core, so the edges leave out any 4f levels.", "By our own rule, a cell is partly crystallised if its cations' strongest Bragg peak is over half a perfect crystal's. Glassy ones have 0.15 to 0.4 of it, and some lie between.", "The hybrid's gaps of these glasses can miss those of real films by about 2 eV either way. Silica's is 9.9 eV against a measured 8.9 (Afanas'ev and Stesmans, 2000), and MgO's barriers on GaN are 2.3 eV for holes and 0.1 for electrons, against a measured 1.2 and 2.8 (Supardan and colleagues, 2019)."], "quench_ps": 13.8, "partly_crystallised": true, "strongest_bragg_peak_of_the_cations": 0.565, "barriers_ev": {"electrons": 1.169, "holes": 0.837}, "r2scan_gap_at_one_k_point_ev": 1.811, "largest_force_left_ev_angstrom": 0.108, "structure_from_learned_potential": {"lattice_angstrom": [[9.567, 5.524, 0.0], [-9.567, 5.524, 0.0], [0.0, 0.0, 45.625]], "sites_fractional": [["Ga", 0.0014, 0.4986, 0.6132], ["Ga", 0.1676, 0.8379, 0.6128], ["Ga", 0.9986, 0.9995, 0.6155], ["Ga", 0.1712, 0.3367, 0.6163], ["Ga", 0.3322, 0.6786, 0.6154], ["Ga", 0.3367, 0.1667, 0.6159], ["Ga", 0.5003, 0.5019, 0.6153], ["Ga", 0.6651, 0.8324, 0.6158], ["Ga", 0.5076, 0.0041, 0.6156], ["Ga", 0.6699, 0.3366, 0.6169], ["Ga", 0.8352, 0.6678, 0.6127], ["Ga", 0.8356, 0.1682, 0.616], ["N", 0.1643, 0.6688, 0.5998], ["N", 0.339, 0.0029, 0.601], ["N", 0.1693, 0.1684, 0.6021], ["N", 0.3347, 0.5068, 0.6023], ["N", 0.5031, 0.837, 0.6008], ["N", 0.5016, 0.3355, 0.6019], ["N", 0.6663, 0.6667, 0.6009], ["N", 0.8319, 0.0003, 0.6015], ["N", 0.6718, 0.1719, 0.6014], ["N", 0.8339, 0.4993, 0.6005], ["N", 0.9998, 0.8365, 0.5998], ["N", 0.0033, 0.3317, 0.6012], ["Ga", 0.1666, 0.6668, 0.5575], ["Ga", 0.3348, 0.0009, 0.5581], ["Ga", 0.1672, 0.1669, 0.5588], ["Ga", 0.3334, 0.501, 0.5588], ["Ga", 0.5006, 0.834, 0.5582], ["Ga", 0.5005, 0.3335, 0.5587], ["Ga", 0.6662, 0.6668, 0.5581], ["Ga", 0.8329, 0.0, 0.5586], ["Ga", 0.6675, 0.1676, 0.5586], ["Ga", 0.8328, 0.4991, 0.5579], ["Ga", 1.0, 0.8341, 0.5575], ["Ga", 0.0004, 0.3323, 0.5582], ["N", 0.0, 0.5, 0.544], ["N", 0.1667, 0.8333, 0.544], ["N", 0.0, 0.0, 0.544], ["N", 0.1667, 0.3333, 0.544], ["N", 0.3333, 0.6667, 0.544], ["N", 0.3333, 0.1667, 0.544], ["N", 0.5, 0.5, 0.544], ["N", 0.6667, 0.8333, 0.544], ["N", 0.5, 0.0, 0.544], ["N", 0.6667, 0.3333, 0.544], ["N", 0.8333, 0.6667, 0.544], ["N", 0.8333, 0.1667, 0.544], ["Ga", 0.0, 0.5, 0.5011], ["Ga", 0.1667, 0.8333, 0.5011], ["Ga", 0.0, 0.0, 0.5011], ["Ga", 0.1667, 0.3333, 0.5011], ["Ga", 0.3333, 0.6667, 0.5011], ["Ga", 0.3333, 0.1667, 0.5011], ["Ga", 0.5, 0.5, 0.5011], ["Ga", 0.6667, 0.8333, 0.5011], ["Ga", 0.5, 0.0, 0.5011], ["Ga", 0.6667, 0.3333, 0.5011], ["Ga", 0.8333, 0.6667, 0.5011], ["Ga", 0.8333, 0.1667, 0.5011], ["N", 0.1667, 0.6667, 0.4871], ["N", 0.3333, 1.0, 0.4871], ["N", 0.1667, 0.1667, 0.4871], ["N", 0.3333, 0.5, 0.4871], ["N", 0.5, 0.8333, 0.4871], ["N", 0.5, 0.3333, 0.4871], ["N", 0.6667, 0.6667, 0.4871], ["N", 0.8333, 1.0, 0.4871], ["N", 0.6667, 0.1667, 0.4871], ["N", 0.8333, 0.5, 0.4871], ["N", 0.0, 0.8333, 0.4871], ["N", 1.0, 0.3333, 0.4871], ["Ga", 0.1667, 0.6667, 0.4442], ["Ga", 0.3333, 1.0, 0.4442], ["Ga", 0.1667, 0.1667, 0.4442], ["Ga", 0.3333, 0.5, 0.4442], ["Ga", 0.5, 0.8333, 0.4442], ["Ga", 0.5, 0.3333, 0.4442], ["Ga", 0.6667, 0.6667, 0.4442], ["Ga", 0.8333, 1.0, 0.4442], ["Ga", 0.6667, 0.1667, 0.4442], ["Ga", 0.8333, 0.5, 0.4442], ["Ga", 0.0, 0.8333, 0.4442], ["Ga", 1.0, 0.3333, 0.4442], ["N", 0.0, 0.5, 0.4302], ["N", 0.1667, 0.8333, 0.4302], ["N", 0.0, 0.0, 0.4302], ["N", 0.1667, 0.3333, 0.4302], ["N", 0.3333, 0.6667, 0.4302], ["N", 0.3333, 0.1667, 0.4302], ["N", 0.5, 0.5, 0.4302], ["N", 0.6667, 0.8333, 0.4302], ["N", 0.5, 0.0, 0.4302], ["N", 0.6667, 0.3333, 0.4302], ["N", 0.8333, 0.6667, 0.4302], ["N", 0.8333, 0.1667, 0.4302], ["Ga", 0.0, 0.5, 0.3873], ["Ga", 0.1667, 0.8333, 0.3873], ["Ga", 0.0, 0.0, 0.3873], ["Ga", 0.1667, 0.3333, 0.3873], ["Ga", 0.3333, 0.6667, 0.3873], ["Ga", 0.3333, 0.1667, 0.3873], ["Ga", 0.5, 0.5, 0.3873], ["Ga", 0.6667, 0.8333, 0.3873], ["Ga", 0.5, 0.0, 0.3873], ["Ga", 0.6667, 0.3333, 0.3873], ["Ga", 0.8333, 0.6667, 0.3873], ["Ga", 0.8333, 0.1667, 0.3873], ["N", 0.1667, 0.6667, 0.3732], ["N", 0.3333, 1.0, 0.3732], ["N", 0.1667, 0.1667, 0.3732], ["N", 0.3333, 0.5, 0.3732], ["N", 0.5, 0.8333, 0.3732], ["N", 0.5, 0.3333, 0.3732], ["N", 0.6667, 0.6667, 0.3732], ["N", 0.8333, 1.0, 0.3732], ["N", 0.6667, 0.1667, 0.3732], ["N", 0.8333, 0.5, 0.3732], ["N", 0.0, 0.8333, 0.3732], ["N", 1.0, 0.3333, 0.3732], ["H", 0.3333, 1.0, 0.3509], ["H", 0.1667, 0.1667, 0.3509], ["H", 0.3333, 0.5, 0.3509], ["H", 0.5, 0.8333, 0.3509], ["H", 0.6667, 0.6667, 0.3509], ["H", 0.6667, 0.1667, 0.3509], ["H", 0.8333, 0.5, 0.3509], ["H", 0.0, 0.8333, 0.3509], ["H", 1.0, 0.3333, 0.3509], ["Ga", 0.0038, 0.5027, 0.9999], ["Ga", 0.1659, 0.835, 0.9997], ["Ga", 0.9961, 0.9901, 0.999], ["Ga", 0.1638, 0.3282, 0.0082], ["Ga", 0.3359, 0.6696, 0.0007], ["Ga", 0.3396, 0.1735, 0.9969], ["Ga", 0.5022, 0.5008, 0.0089], ["Ga", 0.6693, 0.8372, 0.9993], ["Ga", 0.4975, 0.9981, 0.9983], ["Ga", 0.6745, 0.3312, 0.9997], ["Ga", 0.824, 0.6563, 0.9985], ["Ga", 0.8341, 0.1628, 0.9988], ["N", 0.17, 0.6695, 0.0146], ["N", 0.3331, 0.0047, 0.0131], ["N", 0.1672, 0.1621, 0.0131], ["N", 0.3318, 0.4973, 0.0148], ["N", 0.5018, 0.8348, 0.0144], ["N", 0.5057, 0.3349, 0.0143], ["N", 0.6659, 0.6694, 0.015], ["N", 0.8366, 0.0006, 0.0144], ["N", 0.6677, 0.1621, 0.0138], ["N", 0.8362, 0.4981, 0.0144], ["N", 0.9939, 0.8237, 0.0139], ["N", 0.999, 0.3318, 0.0145], ["Ga", 0.1668, 0.6676, 0.0568], ["Ga", 0.3336, 0.0001, 0.056], ["Ga", 0.1667, 0.163, 0.0571], ["Ga", 0.3331, 0.5016, 0.0589], ["Ga", 0.5011, 0.8348, 0.0566], ["Ga", 0.5008, 0.3307, 0.0576], ["Ga", 0.6698, 0.6701, 0.0579], ["Ga", 0.834, 0.0005, 0.0566], ["Ga", 0.6665, 0.1652, 0.0564], ["Ga", 0.8337, 0.5002, 0.0567], ["Ga", 0.9993, 0.8315, 0.0564], ["Ga", 0.997, 0.3329, 0.0577], ["N", 0.0, 0.5, 0.071], ["N", 0.1667, 0.8333, 0.071], ["N", 0.0, 0.0, 0.071], ["N", 0.1667, 0.3333, 0.071], ["N", 0.3333, 0.6667, 0.071], ["N", 0.3333, 0.1667, 0.071], ["N", 0.5, 0.5, 0.071], ["N", 0.6667, 0.8333, 0.071], ["N", 0.5, 0.0, 0.071], ["N", 0.6667, 0.3333, 0.071], ["N", 0.8333, 0.6667, 0.071], ["N", 0.8333, 0.1667, 0.071], ["Ga", 0.0, 0.5, 0.1138], ["Ga", 0.1667, 0.8333, 0.1138], ["Ga", 0.0, 0.0, 0.1138], ["Ga", 0.1667, 0.3333, 0.1138], ["Ga", 0.3333, 0.6667, 0.1138], ["Ga", 0.3333, 0.1667, 0.1138], ["Ga", 0.5, 0.5, 0.1138], ["Ga", 0.6667, 0.8333, 0.1138], ["Ga", 0.5, 0.0, 0.1138], ["Ga", 0.6667, 0.3333, 0.1138], ["Ga", 0.8333, 0.6667, 0.1138], ["Ga", 0.8333, 0.1667, 0.1138], ["N", 0.1667, 0.6667, 0.1279], ["N", 0.3333, 1.0, 0.1279], ["N", 0.1667, 0.1667, 0.1279], ["N", 0.3333, 0.5, 0.1279], ["N", 0.5, 0.8333, 0.1279], ["N", 0.5, 0.3333, 0.1279], ["N", 0.6667, 0.6667, 0.1279], ["N", 0.8333, 1.0, 0.1279], ["N", 0.6667, 0.1667, 0.1279], ["N", 0.8333, 0.5, 0.1279], ["N", 0.0, 0.8333, 0.1279], ["N", 1.0, 0.3333, 0.1279], ["Ga", 0.1667, 0.6667, 0.1708], ["Ga", 0.3333, 1.0, 0.1708], ["Ga", 0.1667, 0.1667, 0.1708], ["Ga", 0.3333, 0.5, 0.1708], ["Ga", 0.5, 0.8333, 0.1708], ["Ga", 0.5, 0.3333, 0.1708], ["Ga", 0.6667, 0.6667, 0.1708], ["Ga", 0.8333, 1.0, 0.1708], ["Ga", 0.6667, 0.1667, 0.1708], ["Ga", 0.8333, 0.5, 0.1708], ["Ga", 0.0, 0.8333, 0.1708], ["Ga", 1.0, 0.3333, 0.1708], ["N", 0.0, 0.5, 0.1848], ["N", 0.1667, 0.8333, 0.1848], ["N", 0.0, 0.0, 0.1848], ["N", 0.1667, 0.3333, 0.1848], ["N", 0.3333, 0.6667, 0.1848], ["N", 0.3333, 0.1667, 0.1848], ["N", 0.5, 0.5, 0.1848], ["N", 0.6667, 0.8333, 0.1848], ["N", 0.5, 0.0, 0.1848], ["N", 0.6667, 0.3333, 0.1848], ["N", 0.8333, 0.6667, 0.1848], ["N", 0.8333, 0.1667, 0.1848], ["Ga", 0.0, 0.5, 0.2277], ["Ga", 0.1667, 0.8333, 0.2277], ["Ga", 0.0, 0.0, 0.2277], ["Ga", 0.1667, 0.3333, 0.2277], ["Ga", 0.3333, 0.6667, 0.2277], ["Ga", 0.3333, 0.1667, 0.2277], ["Ga", 0.5, 0.5, 0.2277], ["Ga", 0.6667, 0.8333, 0.2277], ["Ga", 0.5, 0.0, 0.2277], ["Ga", 0.6667, 0.3333, 0.2277], ["Ga", 0.8333, 0.6667, 0.2277], ["Ga", 0.8333, 0.1667, 0.2277], ["N", 0.1667, 0.6667, 0.2417], ["N", 0.3333, 1.0, 0.2417], ["N", 0.1667, 0.1667, 0.2417], ["N", 0.3333, 0.5, 0.2417], ["N", 0.5, 0.8333, 0.2417], ["N", 0.5, 0.3333, 0.2417], ["N", 0.6667, 0.6667, 0.2417], ["N", 0.8333, 1.0, 0.2417], ["N", 0.6667, 0.1667, 0.2417], ["N", 0.8333, 0.5, 0.2417], ["N", 0.0, 0.8333, 0.2417], ["N", 1.0, 0.3333, 0.2417], ["H", 0.3333, 1.0, 0.2641], ["H", 0.1667, 0.1667, 0.2641], ["H", 0.3333, 0.5, 0.2641], ["H", 0.5, 0.8333, 0.2641], ["H", 0.6667, 0.6667, 0.2641], ["H", 0.6667, 0.1667, 0.2641], ["H", 0.8333, 0.5, 0.2641], ["H", 0.0, 0.8333, 0.2641], ["H", 1.0, 0.3333, 0.2641], ["O", 0.9592, 0.0353, 0.8433], ["Tb", 0.8277, 0.4698, 0.7433], ["Tb", 0.8977, 0.1798, 0.8624], ["Tb", 0.3243, 0.0359, 0.9289], ["Tb", 0.1781, 0.689, 0.7469], ["Tb", 0.5135, 0.9131, 0.8643], ["O", 0.9871, 0.9615, 0.9601], ["Tb", 0.6897, 0.663, 0.6812], ["O", 0.8354, 0.2988, 0.9001], ["O", 0.8532, 0.3283, 0.7144], ["O", 0.1008, 0.7863, 0.837], ["Tb", 0.0114, 0.6659, 0.674], ["Tb", 0.5137, 0.7766, 0.9295], ["O", 0.853, 0.1701, 0.9584], ["O", 0.1396, 0.9655, 0.9054], ["O", 0.666, 0.3364, 0.6575], ["O", 0.3453, 0.8437, 0.7191], ["O", 0.6948, 0.5075, 0.8947], ["O", 0.1591, 0.8484, 0.6529], ["O", 0.4865, 0.994, 0.9583], ["Tb", 0.6751, 0.1787, 0.6855], ["O", 0.3678, 0.2191, 0.9581], ["O", 0.6692, 0.1386, 0.8543], ["O", 0.5038, 0.6498, 0.7152], ["O", 0.84, 0.1715, 0.6576], ["O", 0.9975, 0.1629, 0.7096], ["O", 0.9947, 0.6655, 0.7212], ["O", 0.4759, 0.5094, 0.7803], ["O", 0.6695, 0.9733, 0.9049], ["O", 0.1694, 0.9942, 0.7118], ["Tb", 0.9924, 0.8648, 0.7427], ["O", 0.1867, 0.5084, 0.7142], ["O", 0.8047, 0.8182, 0.7158], ["Tb", 0.6621, 0.1482, 0.9312], ["O", 0.0352, 0.5046, 0.9612], ["O", 0.4895, 0.1561, 0.7092], ["Tb", 0.8868, 0.6158, 0.8136], ["O", 0.2773, 0.243, 0.7744], ["O", 0.3135, 0.6504, 0.8483], ["O", 0.3503, 0.6614, 0.9615], ["O", 0.7718, 0.614, 0.9601], ["O", 0.3658, 0.8441, 0.9047], ["O", 0.0076, 0.5647, 0.7797], ["Tb", 0.3384, 0.9568, 0.6804], ["Tb", 0.1627, 0.1486, 0.6824], ["Tb", 0.296, 0.4685, 0.871], ["O", 0.6826, 0.8493, 0.96], ["O", 0.2528, 0.1234, 0.8302], ["Tb", 0.5025, 0.3364, 0.6848], ["O", 0.9889, 0.0033, 0.6557], ["O", 0.5249, 0.0172, 0.6559], ["O", 0.4989, 0.505, 0.6572], ["O", 0.0086, 0.1819, 0.9028], ["O", 0.4571, 0.1478, 0.7852], ["O", 0.7942, 0.2917, 0.7726], ["Tb", 0.3362, 0.1236, 0.7444], ["O", 0.6601, 0.3746, 0.8228], ["O", 0.6643, 0.4967, 0.7176], ["Tb", 0.0048, 0.3478, 0.9277], ["O", 0.1857, 0.8923, 0.7668], ["Tb", 0.4486, 0.3318, 0.8091], ["Tb", 0.864, 0.9984, 0.9286], ["O", 0.6646, 0.8172, 0.6565], ["Tb", 0.4485, 0.6709, 0.8095], ["Tb", 0.9845, 0.3851, 0.8033], ["Tb", 0.6387, 0.1569, 0.8066], ["Tb", 0.8212, 0.9876, 0.6831], ["Tb", 0.5176, 0.8334, 0.7367], ["O", 0.4572, 0.9332, 0.8191], ["O", 0.1645, 0.838, 0.9593], ["Tb", 0.0172, 0.3524, 0.6848], ["O", 0.4648, 0.4991, 0.8413], ["O", 0.3333, 0.6558, 0.7688], ["Tb", 0.0299, 0.9115, 0.865], ["O", 0.0332, 0.6714, 0.9042], ["O", 0.9267, 0.4712, 0.8436], ["Tb", 0.5845, 0.4116, 0.9344], ["O", 0.1698, 0.5146, 0.9019], ["O", 0.829, 0.6655, 0.771], ["O", 0.6953, 0.0254, 0.7192], ["O", 0.0803, 0.3178, 0.7713], ["Tb", 0.7935, 0.9046, 0.8107], ["O", 0.8279, 0.7458, 0.8366], ["O", 0.8443, 0.8267, 0.8991], ["Tb", 0.7104, 0.3494, 0.87], ["Tb", 0.1021, 0.1697, 0.8057], ["Tb", 0.6432, 0.6383, 0.7509], ["Tb", 0.2836, 0.4244, 0.7489], ["Tb", 0.2782, 0.9561, 0.8096], ["O", 0.6172, 0.8127, 0.8432], ["Tb", 0.3475, 0.5637, 0.6787], ["O", 0.8406, 0.6633, 0.6533], ["O", 0.0046, 0.4925, 0.6536], ["O", 0.4831, 0.5969, 0.9032], ["Tb", 0.1164, 0.6309, 0.8657], ["O", 0.329, 0.3073, 0.7142], ["O", 0.323, 0.7079, 0.6548], ["Tb", 0.9525, 0.7689, 0.9323], ["O", 0.8385, 0.1358, 0.8088], ["O", 0.955, 0.003, 0.7739], ["O", 0.3395, 0.1605, 0.657], ["O", 0.6796, 0.3196, 0.9603], ["Tb", 0.8788, 0.1602, 0.7496], ["O", 0.6279, 0.8111, 0.7765], ["O", 0.104, 0.3353, 0.839], ["Tb", 0.1944, 0.6824, 0.9344], ["O", 0.1861, 0.3483, 0.6578], ["O", 0.5298, 0.2147, 0.9078], ["Tb", 0.6595, 0.6614, 0.8713]]}, "structure_after_r2scan": {"lattice_angstrom": [[9.567, 5.524, 0.0], [-9.567, 5.524, 0.0], [0.0, 0.0, 45.625]], "sites_fractional": [["Ga", 0.0019, 0.4971, 0.6124], ["Ga", 0.1599, 0.8303, 0.6138], ["Ga", 0.9948, 0.9977, 0.6149], ["Ga", 0.1677, 0.3347, 0.6163], ["Ga", 0.3308, 0.6784, 0.6147], ["Ga", 0.3322, 0.1634, 0.6155], ["Ga", 0.4965, 0.5003, 0.6151], ["Ga", 0.6619, 0.8302, 0.615], ["Ga", 0.5037, 0.002, 0.6152], ["Ga", 0.6659, 0.3347, 0.6161], ["Ga", 0.8317, 0.6654, 0.6126], ["Ga", 0.8321, 0.1667, 0.6155], ["N", 0.1632, 0.6676, 0.5991], ["N", 0.3323, 0.9974, 0.6015], ["N", 0.166, 0.1666, 0.6019], ["N", 0.3315, 0.5054, 0.6022], ["N", 0.5013, 0.8365, 0.6002], ["N", 0.4971, 0.3334, 0.6016], ["N", 0.6632, 0.6644, 0.6006], ["N", 0.8286, 0.9988, 0.6011], ["N", 0.6682, 0.1701, 0.601], ["N", 0.8329, 0.4979, 0.6004], ["N", 0.9964, 0.8343, 0.5999], ["N", 0.0005, 0.3286, 0.6006], ["Ga", 0.1667, 0.6672, 0.5573], ["Ga", 0.3336, 0.9998, 0.5585], ["Ga", 0.1667, 0.1669, 0.5588], ["Ga", 0.3329, 0.5008, 0.5588], ["Ga", 0.5004, 0.834, 0.558], ["Ga", 0.4998, 0.3334, 0.5586], ["Ga", 0.6658, 0.6665, 0.558], ["Ga", 0.8325, 1.0, 0.5585], ["Ga", 0.6672, 0.1673, 0.5585], ["Ga", 0.8329, 0.4991, 0.5579], ["Ga", 0.9998, 0.8339, 0.5576], ["Ga", 0.0001, 0.3319, 0.5581], ["N", 0.0, 0.5, 0.544], ["N", 0.1667, 0.8333, 0.544], ["N", 0.0, 0.0, 0.544], ["N", 0.1667, 0.3333, 0.544], ["N", 0.3333, 0.6667, 0.544], ["N", 0.3333, 0.1667, 0.544], ["N", 0.5, 0.5, 0.544], ["N", 0.6667, 0.8333, 0.544], ["N", 0.5, 0.0, 0.544], ["N", 0.6667, 0.3333, 0.544], ["N", 0.8333, 0.6667, 0.544], ["N", 0.8333, 0.1667, 0.544], ["Ga", 0.0, 0.5, 0.5011], ["Ga", 0.1667, 0.8333, 0.5011], ["Ga", 0.0, 0.0, 0.5011], ["Ga", 0.1667, 0.3333, 0.5011], ["Ga", 0.3333, 0.6667, 0.5011], ["Ga", 0.3333, 0.1667, 0.5011], ["Ga", 0.5, 0.5, 0.5011], ["Ga", 0.6667, 0.8333, 0.5011], ["Ga", 0.5, 0.0, 0.5011], ["Ga", 0.6667, 0.3333, 0.5011], ["Ga", 0.8333, 0.6667, 0.5011], ["Ga", 0.8333, 0.1667, 0.5011], ["N", 0.1667, 0.6667, 0.4871], ["N", 0.3333, 1.0, 0.4871], ["N", 0.1667, 0.1667, 0.4871], ["N", 0.3333, 0.5, 0.4871], ["N", 0.5, 0.8333, 0.4871], ["N", 0.5, 0.3333, 0.4871], ["N", 0.6667, 0.6667, 0.4871], ["N", 0.8333, 1.0, 0.4871], ["N", 0.6667, 0.1667, 0.4871], ["N", 0.8333, 0.5, 0.4871], ["N", 0.0, 0.8333, 0.4871], ["N", 1.0, 0.3333, 0.4871], ["Ga", 0.1667, 0.6667, 0.4442], ["Ga", 0.3333, 1.0, 0.4442], ["Ga", 0.1667, 0.1667, 0.4442], ["Ga", 0.3333, 0.5, 0.4442], ["Ga", 0.5, 0.8333, 0.4442], ["Ga", 0.5, 0.3333, 0.4442], ["Ga", 0.6667, 0.6667, 0.4442], ["Ga", 0.8333, 1.0, 0.4442], ["Ga", 0.6667, 0.1667, 0.4442], ["Ga", 0.8333, 0.5, 0.4442], ["Ga", 0.0, 0.8333, 0.4442], ["Ga", 1.0, 0.3333, 0.4442], ["N", 0.0, 0.5, 0.4302], ["N", 0.1667, 0.8333, 0.4302], ["N", 0.0, 0.0, 0.4302], ["N", 0.1667, 0.3333, 0.4302], ["N", 0.3333, 0.6667, 0.4302], ["N", 0.3333, 0.1667, 0.4302], ["N", 0.5, 0.5, 0.4302], ["N", 0.6667, 0.8333, 0.4302], ["N", 0.5, 0.0, 0.4302], ["N", 0.6667, 0.3333, 0.4302], ["N", 0.8333, 0.6667, 0.4302], ["N", 0.8333, 0.1667, 0.4302], ["Ga", 0.0, 0.5, 0.3873], ["Ga", 0.1667, 0.8333, 0.3873], ["Ga", 0.0, 0.0, 0.3873], ["Ga", 0.1667, 0.3333, 0.3873], ["Ga", 0.3333, 0.6667, 0.3873], ["Ga", 0.3333, 0.1667, 0.3873], ["Ga", 0.5, 0.5, 0.3873], ["Ga", 0.6667, 0.8333, 0.3873], ["Ga", 0.5, 0.0, 0.3873], ["Ga", 0.6667, 0.3333, 0.3873], ["Ga", 0.8333, 0.6667, 0.3873], ["Ga", 0.8333, 0.1667, 0.3873], ["N", 0.1667, 0.6667, 0.3732], ["N", 0.3333, 1.0, 0.3732], ["N", 0.1667, 0.1667, 0.3732], ["N", 0.3333, 0.5, 0.3732], ["N", 0.5, 0.8333, 0.3732], ["N", 0.5, 0.3333, 0.3732], ["N", 0.6667, 0.6667, 0.3732], ["N", 0.8333, 1.0, 0.3732], ["N", 0.6667, 0.1667, 0.3732], ["N", 0.8333, 0.5, 0.3732], ["N", 0.0, 0.8333, 0.3732], ["N", 1.0, 0.3333, 0.3732], ["H", 0.3333, 1.0, 0.3509], ["H", 0.1667, 0.1667, 0.3509], ["H", 0.3333, 0.5, 0.3509], ["H", 0.5, 0.8333, 0.3509], ["H", 0.6667, 0.6667, 0.3509], ["H", 0.6667, 0.1667, 0.3509], ["H", 0.8333, 0.5, 0.3509], ["H", 0.0, 0.8333, 0.3509], ["H", 1.0, 0.3333, 0.3509], ["Ga", 0.004, 0.507, 0.9992], ["Ga", 0.1663, 0.836, 0.9993], ["Ga", 0.9954, 0.9894, 0.9992], ["Ga", 0.1648, 0.3293, 0.0075], ["Ga", 0.3368, 0.6701, 0.0001], ["Ga", 0.3394, 0.1744, 0.9973], ["Ga", 0.5035, 0.5017, 0.0082], ["Ga", 0.6708, 0.8389, 0.9991], ["Ga", 0.4971, 0.9975, 0.9985], ["Ga", 0.6748, 0.3307, 0.9991], ["Ga", 0.8216, 0.6549, 0.9991], ["Ga", 0.8338, 0.1629, 0.9983], ["N", 0.1714, 0.671, 0.0142], ["N", 0.3331, 0.0053, 0.0131], ["N", 0.1668, 0.1625, 0.0131], ["N", 0.3329, 0.4983, 0.0146], ["N", 0.5024, 0.8346, 0.0142], ["N", 0.5067, 0.3356, 0.0141], ["N", 0.6661, 0.6709, 0.0153], ["N", 0.8375, 0.0023, 0.0144], ["N", 0.6679, 0.1621, 0.0136], ["N", 0.8351, 0.4974, 0.0145], ["N", 0.9937, 0.8227, 0.0139], ["N", 0.9999, 0.3347, 0.0134], ["Ga", 0.167, 0.6679, 0.0565], ["Ga", 0.3335, 0.0002, 0.0559], ["Ga", 0.1665, 0.1631, 0.057], ["Ga", 0.3333, 0.5017, 0.0586], ["Ga", 0.5011, 0.8347, 0.0564], ["Ga", 0.5011, 0.3311, 0.0573], ["Ga", 0.6695, 0.6702, 0.0579], ["Ga", 0.8339, 0.0007, 0.0565], ["Ga", 0.6665, 0.1652, 0.0561], ["Ga", 0.8335, 0.4999, 0.0566], ["Ga", 0.9993, 0.8312, 0.0563], ["Ga", 0.997, 0.3333, 0.0571], ["N", 0.0, 0.5, 0.071], ["N", 0.1667, 0.8333, 0.071], ["N", 0.0, 0.0, 0.071], ["N", 0.1667, 0.3333, 0.071], ["N", 0.3333, 0.6667, 0.071], ["N", 0.3333, 0.1667, 0.071], ["N", 0.5, 0.5, 0.071], ["N", 0.6667, 0.8333, 0.071], ["N", 0.5, 0.0, 0.071], ["N", 0.6667, 0.3333, 0.071], ["N", 0.8333, 0.6667, 0.071], ["N", 0.8333, 0.1667, 0.071], ["Ga", 0.0, 0.5, 0.1138], ["Ga", 0.1667, 0.8333, 0.1138], ["Ga", 0.0, 0.0, 0.1138], ["Ga", 0.1667, 0.3333, 0.1138], ["Ga", 0.3333, 0.6667, 0.1138], ["Ga", 0.3333, 0.1667, 0.1138], ["Ga", 0.5, 0.5, 0.1138], ["Ga", 0.6667, 0.8333, 0.1138], ["Ga", 0.5, 0.0, 0.1138], ["Ga", 0.6667, 0.3333, 0.1138], ["Ga", 0.8333, 0.6667, 0.1138], ["Ga", 0.8333, 0.1667, 0.1138], ["N", 0.1667, 0.6667, 0.1279], ["N", 0.3333, 1.0, 0.1279], ["N", 0.1667, 0.1667, 0.1279], ["N", 0.3333, 0.5, 0.1279], ["N", 0.5, 0.8333, 0.1279], ["N", 0.5, 0.3333, 0.1279], ["N", 0.6667, 0.6667, 0.1279], ["N", 0.8333, 1.0, 0.1279], ["N", 0.6667, 0.1667, 0.1279], ["N", 0.8333, 0.5, 0.1279], ["N", 0.0, 0.8333, 0.1279], ["N", 1.0, 0.3333, 0.1279], ["Ga", 0.1667, 0.6667, 0.1708], ["Ga", 0.3333, 1.0, 0.1708], ["Ga", 0.1667, 0.1667, 0.1708], ["Ga", 0.3333, 0.5, 0.1708], ["Ga", 0.5, 0.8333, 0.1708], ["Ga", 0.5, 0.3333, 0.1708], ["Ga", 0.6667, 0.6667, 0.1708], ["Ga", 0.8333, 1.0, 0.1708], ["Ga", 0.6667, 0.1667, 0.1708], ["Ga", 0.8333, 0.5, 0.1708], ["Ga", 0.0, 0.8333, 0.1708], ["Ga", 1.0, 0.3333, 0.1708], ["N", 0.0, 0.5, 0.1848], ["N", 0.1667, 0.8333, 0.1848], ["N", 0.0, 0.0, 0.1848], ["N", 0.1667, 0.3333, 0.1848], ["N", 0.3333, 0.6667, 0.1848], ["N", 0.3333, 0.1667, 0.1848], ["N", 0.5, 0.5, 0.1848], ["N", 0.6667, 0.8333, 0.1848], ["N", 0.5, 0.0, 0.1848], ["N", 0.6667, 0.3333, 0.1848], ["N", 0.8333, 0.6667, 0.1848], ["N", 0.8333, 0.1667, 0.1848], ["Ga", 0.0, 0.5, 0.2277], ["Ga", 0.1667, 0.8333, 0.2277], ["Ga", 0.0, 0.0, 0.2277], ["Ga", 0.1667, 0.3333, 0.2277], ["Ga", 0.3333, 0.6667, 0.2277], ["Ga", 0.3333, 0.1667, 0.2277], ["Ga", 0.5, 0.5, 0.2277], ["Ga", 0.6667, 0.8333, 0.2277], ["Ga", 0.5, 0.0, 0.2277], ["Ga", 0.6667, 0.3333, 0.2277], ["Ga", 0.8333, 0.6667, 0.2277], ["Ga", 0.8333, 0.1667, 0.2277], ["N", 0.1667, 0.6667, 0.2417], ["N", 0.3333, 1.0, 0.2417], ["N", 0.1667, 0.1667, 0.2417], ["N", 0.3333, 0.5, 0.2417], ["N", 0.5, 0.8333, 0.2417], ["N", 0.5, 0.3333, 0.2417], ["N", 0.6667, 0.6667, 0.2417], ["N", 0.8333, 1.0, 0.2417], ["N", 0.6667, 0.1667, 0.2417], ["N", 0.8333, 0.5, 0.2417], ["N", 0.0, 0.8333, 0.2417], ["N", 1.0, 0.3333, 0.2417], ["H", 0.3333, 1.0, 0.2641], ["H", 0.1667, 0.1667, 0.2641], ["H", 0.3333, 0.5, 0.2641], ["H", 0.5, 0.8333, 0.2641], ["H", 0.6667, 0.6667, 0.2641], ["H", 0.6667, 0.1667, 0.2641], ["H", 0.8333, 0.5, 0.2641], ["H", 0.0, 0.8333, 0.2641], ["H", 1.0, 0.3333, 0.2641], ["O", 0.9559, 0.026, 0.8456], ["Tb", 0.8131, 0.4609, 0.7437], ["Tb", 0.8936, 0.178, 0.8625], ["Tb", 0.3146, 0.0388, 0.929], ["Tb", 0.1684, 0.6774, 0.7467], ["Tb", 0.51, 0.9076, 0.8642], ["O", 0.9844, 0.9553, 0.9607], ["Tb", 0.6796, 0.6604, 0.6816], ["O", 0.8256, 0.2951, 0.8995], ["O", 0.8475, 0.3743, 0.705], ["O", 0.0927, 0.7738, 0.8353], ["Tb", 0.9798, 0.6309, 0.6758], ["Tb", 0.5187, 0.7765, 0.9299], ["O", 0.8501, 0.1676, 0.9578], ["O", 0.127, 0.9833, 0.9074], ["O", 0.6553, 0.3337, 0.6561], ["O", 0.3341, 0.8321, 0.718], ["O", 0.6949, 0.5031, 0.8953], ["O", 0.135, 0.8183, 0.6539], ["O", 0.4814, 0.9858, 0.9588], ["Tb", 0.667, 0.1781, 0.6854], ["O", 0.3657, 0.222, 0.9584], ["O", 0.6603, 0.1307, 0.8533], ["O", 0.497, 0.6517, 0.7149], ["O", 0.8335, 0.1691, 0.6569], ["O", 0.9864, 0.155, 0.7103], ["O", 0.9828, 0.6625, 0.723], ["O", 0.4702, 0.5064, 0.7815], ["O", 0.6768, 0.9725, 0.9035], ["O", 0.1613, 0.9854, 0.7114], ["Tb", 0.9871, 0.8543, 0.7428], ["O", 0.1776, 0.5041, 0.7147], ["O", 0.7978, 0.8191, 0.7164], ["Tb", 0.6515, 0.1365, 0.9304], ["O", 0.0241, 0.5229, 0.9598], ["O", 0.4791, 0.1501, 0.7086], ["Tb", 0.8734, 0.6008, 0.8138], ["O", 0.2746, 0.2385, 0.775], ["O", 0.3107, 0.6441, 0.8499], ["O", 0.3469, 0.6569, 0.9609], ["O", 0.7591, 0.6057, 0.9611], ["O", 0.3751, 0.8566, 0.9054], ["O", 0.9923, 0.5504, 0.7791], ["Tb", 0.3238, 0.9407, 0.6791], ["Tb", 0.1529, 0.1396, 0.6827], ["Tb", 0.287, 0.4566, 0.8728], ["O", 0.688, 0.8528, 0.9598], ["O", 0.2553, 0.1176, 0.8306], ["Tb", 0.4919, 0.3321, 0.6845], ["O", 0.9794, 0.9991, 0.6549], ["O", 0.5183, 0.0174, 0.6551], ["O", 0.4891, 0.5026, 0.6568], ["O", 0.0166, 0.1998, 0.9026], ["O", 0.4513, 0.1386, 0.7851], ["O", 0.7882, 0.2682, 0.7687], ["Tb", 0.3281, 0.1149, 0.7443], ["O", 0.6613, 0.369, 0.8201], ["O", 0.6515, 0.4948, 0.7177], ["Tb", 0.9929, 0.3537, 0.9285], ["O", 0.184, 0.8856, 0.7663], ["Tb", 0.4438, 0.3253, 0.8097], ["Tb", 0.8789, 0.0057, 0.927], ["O", 0.6561, 0.8129, 0.6554], ["Tb", 0.4421, 0.6682, 0.8102], ["Tb", 0.9732, 0.3704, 0.8019], ["Tb", 0.6327, 0.1444, 0.8051], ["Tb", 0.8098, 0.9834, 0.6825], ["Tb", 0.5106, 0.8342, 0.7371], ["O", 0.4531, 0.9188, 0.8176], ["O", 0.164, 0.8423, 0.9589], ["Tb", 0.0102, 0.3446, 0.6856], ["O", 0.4583, 0.4887, 0.8431], ["O", 0.3283, 0.6505, 0.7689], ["Tb", 0.0239, 0.8935, 0.8668], ["O", 0.0458, 0.7, 0.9006], ["O", 0.9155, 0.4524, 0.8437], ["Tb", 0.5806, 0.4097, 0.9349], ["O", 0.1613, 0.5175, 0.902], ["O", 0.8205, 0.6629, 0.772], ["O", 0.6901, 0.0271, 0.7188], ["O", 0.0729, 0.303, 0.771], ["Tb", 0.7915, 0.8921, 0.8126], ["O", 0.8217, 0.7343, 0.8383], ["O", 0.8378, 0.817, 0.9003], ["Tb", 0.6974, 0.3394, 0.8693], ["Tb", 0.1008, 0.1632, 0.8078], ["Tb", 0.6358, 0.6382, 0.7514], ["Tb", 0.278, 0.4181, 0.7496], ["Tb", 0.2732, 0.9461, 0.8094], ["O", 0.6127, 0.8045, 0.8439], ["Tb", 0.338, 0.5643, 0.6786], ["O", 0.8257, 0.6528, 0.6528], ["O", 0.0193, 0.4902, 0.652], ["O", 0.4761, 0.5872, 0.905], ["Tb", 0.1067, 0.6175, 0.8641], ["O", 0.3182, 0.2999, 0.7145], ["O", 0.3289, 0.7159, 0.6538], ["Tb", 0.9437, 0.759, 0.9339], ["O", 0.8377, 0.1261, 0.809], ["O", 0.9553, 0.9933, 0.7758], ["O", 0.3283, 0.1515, 0.6564], ["O", 0.678, 0.3136, 0.9597], ["Tb", 0.8715, 0.1233, 0.7527], ["O", 0.6272, 0.817, 0.7767], ["O", 0.1006, 0.3311, 0.8387], ["Tb", 0.2005, 0.6923, 0.933], ["O", 0.1812, 0.3433, 0.6576], ["O", 0.5225, 0.2111, 0.9072], ["Tb", 0.6521, 0.6536, 0.8725]]}, "definitions": "The barrier for holes is the channel's valence edge less the insulator's, and that for electrons is the insulator's conduction edge less the channel's. By our own rule, the glass's valence edge passes over one filled level for every 20 anions, which in oxides usually puts it 0.2 to 0.7 eV under the highest, and with nitrogen can put it further. Its conduction edge passes over up to as many empty levels that are spread over fewer than ten atoms.", "run_times": ["r²SCAN and HSE06 on the channel's crystal in our DFT code (4 atoms): 11 s on 16 vCPUs (Intel Xeon).", "melt, quench and vibrations of the glass with PET-MAD, 6 runs (95 atoms): 2,027 to 2,539 s each on 4 vCPUs (AMD EPYC).", "r²SCAN relaxation of the glass in our DFT code, 6 runs (95 atoms): 109 to 561 s each on 16 vCPUs (AMD EPYC, Intel Xeon).", "levels of the glass in our DFT code, once with HSE06 and twice with dielectric-dependent PBE0, 6 runs (95 atoms): 208 to 405 s each on 16 vCPUs (AMD EPYC).", "melt and quench of the insulator on the channel with PET-MAD, 10 runs (277 atoms): 827 to 2,164 s each on 16 vCPUs (AMD EPYC, Intel Xeon).", "r²SCAN relaxation of the stack in our DFT code, 10 runs (367 atoms): 367 to 754 s each on 16 vCPUs (AMD EPYC, Intel Xeon)."]}